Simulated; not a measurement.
{"formula": "Ca2CuAl7", "space_group": "P-4m2", "property": "relaxed structure and formation energy", "method": {"name": "r²SCAN", "program": "dft", "known_error": "On alloys and other crystals with few anions or none in our tests, it missed measured formation enthalpies by 0.05 eV per atom and volumes by 1.5% on average. Its competing phases and elements may have used any of our builds. Put on one zero, their energies agreed within 0.13 meV per atom in nine of ten, but about one magnetic run in fifty ended in another state."}, "notes": ["A learned potential took the relaxation's first steps, and DFT finished it. No distortion of lower symmetry was looked for, except any that an order of spins or orbitals brings, so the crystal may be unstable against one.", "The hull is built from a list of measured and predicted phases of these elements, in the same method. Most of those were relaxed by a learned potential and then loosely by DFT, which in a few left the potential's cell as it was.", "In our tests the cohesive energies of 22 transition metals missed by 0.4 eV per atom on average, and a compound carries its elements' errors in proportion.", "The states at the Fermi level are averaged over about 0.1 eV.", "A label such as Al1 counts that element's sites, in the structure's order.", "The formation energy is relative to fcc Ca, fcc Cu and fcc Al.", "Our list of phases has no other structure of this formula, so none was compared."], "structure": {"cell": {"a": 4.208, "c": 11.324}, "sites": [["Ca", "2g", 0, 0.5, 0.2387], ["Cu", "1a", 0, 0, 0], ["Al", "1b", 0.5, 0.5, 0], ["Al", "1c", 0.5, 0.5, 0.5], ["Al", "1d", 0, 0, 0.5], ["Al", "2g", 0, 0.5, 0.6437], ["Al", "2g", 0, 0.5, 0.8712]], "relaxed_in": "r²SCAN", "before_relaxation": {"source": "a calculated one from the Alexandria database", "space_group": "P-4m2", "cell": {"a": 4.23, "c": 11.341}, "sites": [["Ca", "2g", 0, 0.5, 0.2416], ["Cu", "1a", 0, 0, 0], ["Al", "1b", 0.5, 0.5, 0], ["Al", "1c", 0.5, 0.5, 0.5], ["Al", "1d", 0, 0, 0.5], ["Al", "2g", 0, 0.5, 0.6433], ["Al", "2g", 0, 0.5, 0.8703]]}}, "values": {"formation_energy_eV_per_atom": -0.242, "energy_above_hull_meV_per_atom": 50, "cohesive_energy_eV_per_atom": 3.56, "band_gap_eV": 0.0, "states_at_fermi_level_per_eV_per_atom": 0.23, "unenhanced_sommerfeld_coefficient_mJ_per_K2_per_mol_of_atoms": 0.54, "density_g_per_cm3": 2.75, "volume_Å3_per_atom": 20.05, "magnetic_order": "none", "dimensions_of_bonding": 3, "is_polar": false, "nearest_neighbours_Å": {"Al–Al": 2.56, "Cu–Al": 2.56, "Ca–Al": 3.23}, "neighbours": {"Ca": "14 Al at 3.23 to 3.63 Å and 2 Cu at 3.43 Å", "Cu": "8 Al (4 at 2.56 and 4 at 2.98 Å) and 4 Ca at 3.43 Å [distorted cuboctahedron]", "Al1": "4 Al at 2.56 Å, 4 Cu at 2.98 Å and 4 Ca at 3.43 Å [distorted cuboctahedron]", "Al2 and Al3": "8 Al at 2.66 to 2.98 Å and 4 Ca at 3.63 Å [distorted cuboctahedron]", "Al4": "5 Al (1 at 2.58 and 4 at 2.66 Å) and 4 Ca at 3.26 Å", "Al5": "2 Cu at 2.56 Å, 3 Al (2 at 2.56 and 1 at 2.58 Å) and 4 Ca at 3.23 Å"}, "lowest_mixture_of_other_formulas": [{"formula": "CaAl2", "space_group": "Fd-3m", "share_of_atoms": 0.45, "formation_energy_eV_per_atom": -0.363, "structure_is_from": "the Materials Project"}, {"formula": "CaCu2Al5", "space_group": "Immm", "share_of_atoms": 0.4, "formation_energy_eV_per_atom": -0.323, "structure_is_from": "Alexandria"}, {"formula": "Al", "share_of_atoms": 0.15}], "energy_above_that_mixture_meV_per_atom": 50}, "notes_on_the_results": {"notes": ["The relaxed crystal is itself among the listed phases, one from Alexandria.", "No moments survive from a start with parallel spins."]}, "run_times": {"relaxation_and_ground_state": ["The learned potential PET-MAD, first guess at the structure, which DFT may not use (10 atoms): 9 s on 4 vCPUs (AMD EPYC).", "r²SCAN single point, 4 runs (10 atoms): from 7 s (196 k-points, light settings) to 15 s (432 k-points) on 4 vCPUs (AMD EPYC), summing to 46 s.", "r²SCAN relaxation, 2 runs (10 atoms): 9 s (196 k-points, 6 steps) and 11 s (432 k-points, 4 steps) on 16 vCPUs (AMD EPYC).", "r²SCAN single point with band energies (10 atoms, 256 k-points, bands at 121 k-points): 8 s on 16 vCPUs (AMD EPYC).", "Together these used 11 vCPU-minutes."]}}